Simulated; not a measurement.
{"formula": "LaPd5", "space_group": "P6/mmm", "property": "surface energy and work function", "of": {"face": "(1 0 -1 0)", "terminations": ["Pd, with 2 Pd at 0.77 Å beneath it as cut", "LaPd, with Pd at 1.54 Å beneath it as cut"]}, "method": {"name": "r²SCAN on a slab", "program": "dft", "known_error": "In our r²SCAN tests, work functions were 0.2 eV too low on average and up to 0.7 (37 faces of 16 crystals), and five elements' mean surface energies within 21% of measurement; compounds' are untested."}, "notes": ["The surface stress is rough: in our test on one face of a metal, it went from 0.8 to 1.9 N/m with the mesh and the thickness.", "The cut breaks 29.3 La–Pd (3.09 to 3.48 Å) and 20.9 Pd–Pd (2.67 to 3.09 Å) bonds per nm², for the two new faces together.", "The slab's two sides differ, so its energy and stress are their means, and any pair of numbers is in the order of the terminations.", "The slab is bare and stoichiometric. A learned potential (PET-OMat) chose its cut and starting positions, from which r²SCAN relaxed it, with its middle held. A reconstruction may have been missed, and no other thickness was tried."], "structure": {"cell": {"a": 5.346, "c": 4.465}, "sites": [["La", "1a", 0, 0, 0], ["Pd", "2c", "1/3", "2/3", 0], ["Pd", "3g", 0.5, 0, 0.5]], "relaxed_in": "r²SCAN", "starting_structure": "a measured one from the Crystallography Open Database", "slab": {"atoms": 18, "thickness_A": 13.9, "surface_cell": {"a": 4.47, "b": 5.35, "gamma": 90.0}}}, "values": {"mean_surface_energy_J_per_m2": 1.46, "work_function_eV": [5.24, 3.09], "mean_tensile_surface_stress_averaged_over_directions_N_per_m": 0.7, "outer_atoms_move_out_from_slab_middle_A": [{"Pd": -0.35}, {"La": -0.35, "Pd": 0.11}]}, "ground_state": {"method": "r²SCAN", "program": "dft", "energy_above_hull_meV_per_atom": 0, "magnetic_order": "none"}, "notes_on_the_results": {"notes": ["Another cut of this face gives 1.55 J/m², as the mean of its two sides."]}, "run_times": {"this_property": ["The learned potential PET-OMat, first guess at the structure, which DFT may not use (6 atoms): 16 s on 4 vCPUs (AMD EPYC).", "The learned potential PET-OMat, screening and relaxations of candidate slabs, 4 runs (at most 112 atoms): from 39 s (1 face) to 3.7 min (12 faces) on 16 vCPUs (Intel Xeon), summing to 6.3 min.", "r²SCAN relaxation in a fixed cell, 6 runs (cell with vacuum): from 15 s (24 atoms, 49 k-points, 3 steps) to 3.6 min (60 atoms, 21 k-points, 5 steps) on 16 vCPUs (AMD EPYC), summing to 9.5 min.", "r²SCAN single point, 8 runs: from 23 s (24 atoms, 121 k-points, cell with vacuum) to 3.5 min (60 atoms, 55 k-points, cell with vacuum) on 16 vCPUs (AMD EPYC), summing to 12 min.", "r²SCAN single point, 3 runs (6 atoms): from 17 s (1,815 k-points) to 73 s (2,541 k-points) on 4 vCPUs (AMD EPYC), summing to 2.5 min.", "Together these used 7.6 vCPU-hours.", "These runs were for 6 cuts of its faces together."]}}